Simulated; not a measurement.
{"reaction": "TiPh(OMe)3 → Ti(OMe)3 + Ph", "what": "Loss of Ph from trimethoxo(phenyl)titanium as a radical, in the gas", "ligands": {"Ph": "phenyl", "OMe": "methoxo"}, "about": "Each species is calculated as one uncharged molecule in vacuum, in its lowest form found, whatever its form in a real solid, liquid or vapour. Molecules are chosen to fill series, and some have never been made.", "series": ["Loss of Ph from MPh(OMe)3 as a radical, in the gas", "Loss of X from Ti(OMe)3X as a radical, in the gas", "Loss of Ph from TiPhZ3 as a radical, in the gas"], "method": {"program": "The DFT code, in Gaussian basis sets, with all electrons and scalar relativity (X2C).", "structures": "Shapes, conformers and spins were searched with the learned potential OrbMol-v2. The lowest few of each spin were then relaxed in PBE0-D3(BJ), which also gave the harmonic vibrations. That used x2c-TZVPPall on C and H, and the energies' basis on other atoms.", "energies": "Single points on those structures, each with a search for lower electronic states, in x2c-TZVPPall (quadruple zeta from K on) with added diffuse functions, and with no counterpoise correction. Open shells are unrestricted, and so is a singlet where that lowers it. Each species has the spin that is lowest in ωB97M-V, which is the main method. ωB97M(2) is a double hybrid. Its second-order term can fail badly for a partly filled d shell, above all in the first row.", "CCSD(T)": "On restricted Hartree–Fock orbitals, in x2c-TZVPPall, plus MP2's change on going to x2c-QZVPPall with added diffuse functions. Hf to Hg instead have cc-pwCVTZ-PP and cc-pwCVQZ-PP, with core potentials. The valence is correlated, with any shells just under it, and the rest is frozen. It isn't extrapolated to a complete basis.", "thermal_terms": "An ideal gas at 1 bar, of rigid rotors with PBE0-D3(BJ)'s unscaled harmonic vibrations. The entropy of modes under about 100 cm⁻¹ is damped by Grimme's formula. Only one conformer counts, so entropies and free energies of floppy molecules are rough. All the methods share these terms, and the spin–orbit shift.", "charges_and_bond_orders": "Intrinsic charges and spin populations come from the DFT code's own form of intrinsic atomic orbitals, and bond orders are Wiberg–Mayer indices in similar orbitals.", "spin_orbit_coupling": "Only degenerate radicals' first-order lowering is counted, from their PBE0 orbitals, or for a free atom from the DFT code's built-in PBE atom."}, "check_against_measurements": "This reaction counts as unchecked, as the check had too few cases like it. On 30 measured transition metals' bond enthalpies (nearly all to F, Cl or methyl, and none of them to Zr or Hf), ωB97M-V is off by a mean of 18 kJ/mol (4.8%), and passes the marks that were set beforehand.", "check_of_the_search": "Of 139 random reactions that were searched again, with 2.5 times the effort and other random starts, 0 of 263 species and 2 of 32 saddles came out over 4 kJ/mol lower. The largest fall in a barrier was 41 kJ/mol (13%). The reaction enthalpies moved by a mean of 0.1 kJ/mol (0.04%). That leaves out 1 whose repeat hadn't ended.", "products_less_reactants": {"enthalpy_at_298_K_kJ_per_mol": {"ωB97M-V": 271.5, "PBE0-D3(BJ)": 271.2, "r²SCAN-D4": 278.0, "ωB97M(2)": 287.5, "CCSD(T)": 290.5}, "agreement": "The 5 values agree on its sign. They span 19 kJ/mol, or 7% of ωB97M-V's.", "its_parts_kJ_per_mol": {"ωB97M-V electronic energy": 279.8, "spin–orbit shift": 0.0, "PBE0-D3(BJ) zero-point energy": -8.4, "heating to 298 K": 0.1}, "PBE0-D3(BJ)_entropy_at_298_K_J_per_mol_K": 181, "ωB97M-V_Gibbs_energy_at_1_bar_kJ_per_mol": {"298 K": 218, "500 K": 178, "700 K": 139}, "D3(BJ)_dispersion's_part_of_PBE0's_value_kJ_per_mol": 18.0}, "the_broken_bond_in_PBE0-D3(BJ)": {"ligand": "Ph", "distances_Å": {"Ti–C": 2.084}, "bond_order": 0.79, "relaxed_force_constant_N_per_m": 202, "ligand's_intrinsic_charge_e": -0.38, "ligand's_Bader_charge_e": -0.5, "electronic_energy_to_part_the_unrelaxed_fragments_kJ_per_mol": 322, "their_relaxation_afterwards_kJ_per_mol": {"the rest": -27, "the ligand": -14}}, "ceilings_on_the_rate": {"method": "A rough ceiling, as no path was searched: the equilibrium constant, times the rate at which the two products would rejoin if every collision of hard spheres 5 Å across did so, and at most kT/h. A barrier to rejoining, a change of spin or the need to line up makes the real rate lower, perhaps by powers of ten. It's the forward rate alone, in the high-pressure limit, so a small molecule at a reactor's pressure can be far slower, and a surface far faster. The rates aren't checked against measurements, and an error of 10 kJ/mol changes one 8-fold at 300 °C. The methods share their entropies, whose error can be tenfold too, and isn't in the spread.", "200 °C": {"log10_of_the_rate_per_s": {"ωB97M-V": -10.5, "PBE0-D3(BJ)": -10.5, "r²SCAN-D4": -11.2, "ωB97M(2)": -12.3, "CCSD(T)": -12.6}, "spread_across_methods_in_powers_of_ten": 2.1, "in_ωB97M-V": {"set_by": "the products' parting", "ΔH_kJ_per_mol": 269, "log10_of_the_prefactor_of_exp(−ΔH/RT)_per_s": 19.2}}, "300 °C": {"log10_of_the_rate_per_s": {"ωB97M-V": -5.3, "PBE0-D3(BJ)": -5.2, "r²SCAN-D4": -5.9, "ωB97M(2)": -6.7, "CCSD(T)": -7.0}, "spread_across_methods_in_powers_of_ten": 1.8, "in_ωB97M-V": {"set_by": "the products' parting", "ΔH_kJ_per_mol": 268, "log10_of_the_prefactor_of_exp(−ΔH/RT)_per_s": 19.2}}, "400 °C": {"log10_of_the_rate_per_s": {"ωB97M-V": -1.6, "PBE0-D3(BJ)": -1.5, "r²SCAN-D4": -2.1, "ωB97M(2)": -2.8, "CCSD(T)": -3.0}, "spread_across_methods_in_powers_of_ten": 1.5, "in_ωB97M-V": {"set_by": "the products' parting", "ΔH_kJ_per_mol": 267, "log10_of_the_prefactor_of_exp(−ΔH/RT)_per_s": 19.1}}}, "species": [{"species": "TiPh(OMe)3", "name": "trimethoxo(phenyl)titanium", "formula": "C9H14O3Ti", "spin": "singlet", "starts_relaxed": {"by the learned potential": 32, "by DFT, until clearly higher": 1}, "in_PBE0-D3(BJ)": {"bonds_to_the_centre": [{"ligand": "Ph", "count": 1, "distances_Å": {"Ti–C": 2.084}, "bond_order": 0.79, "relaxed_force_constant_N_per_m": 202, "ligand's_intrinsic_charge_e": -0.38}, {"ligand": "OMe", "count": 3, "distances_Å": {"Ti–O": 1.776}, "bond_order": 1.01, "relaxed_force_constant_N_per_m": 373, "ligand's_intrinsic_charge_e": -0.35}], "angles_degrees": {"C–Ti–O": [105, 106], "O–Ti–O": [113, 114]}, "centre's_charge_e": {"intrinsic": 1.43, "Bader": 2.22}, "dipole_moment_D": 2.02, "highest_filled_level_eV": -6.84, "orbital_gap_eV": 5.8, "zero_point_energy_kJ_per_mol": 564.9, "entropy_at_298_K_J_per_mol_K": 575, "strongest_harmonic_infrared_bands_[cm⁻¹,km/mol]": [[651, 278], [1204, 1199], [1238, 244], [3012, 306], [3084, 175]], "atoms_Å": "Ti 0.000 0.000 0.000; C 0.848 0.272 -2.937; C 1.474 0.857 -4.030; C 2.181 2.040 -3.874; C 2.261 2.633 -2.622; C 1.634 2.042 -1.534; C 0.914 0.852 -1.667; H 0.300 -0.653 -3.079; H 1.409 0.390 -5.006; H 2.670 2.498 -4.725; H 2.815 3.557 -2.494; H 1.714 2.525 -0.564; C 2.252 -1.283 1.689; O 1.337 -0.428 1.088; H 1.973 -2.331 1.537; H 3.247 -1.125 1.264; H 2.301 -1.089 2.765; C -2.070 -2.096 -0.904; O -0.897 -1.404 -0.622; H -2.166 -2.245 -1.984; H -2.056 -3.078 -0.422; H -2.949 -1.547 -0.552; C -1.382 2.272 1.572; O -1.047 1.268 0.672; H -2.417 2.152 1.905; H -1.286 3.251 1.093; H -0.729 2.249 2.451"}}, {"species": "Ti(OMe)3", "name": "trimethoxotitanium", "formula": "C3H9O3Ti", "spin": "doublet", "⟨S²⟩_in_ωB97M-V": 0.752, "starts_relaxed": {"by the learned potential": 32, "by DFT, until clearly higher": 1}, "in_PBE0-D3(BJ)": {"bonds_to_the_centre": [{"ligand": "OMe", "count": 3, "distances_Å": {"Ti–O": 1.791}, "bond_order": 0.95, "relaxed_force_constant_N_per_m": 405, "ligand's_intrinsic_charge_e": -0.42}], "angles_degrees": {"O–Ti–O": [120]}, "centre's_charge_e": {"intrinsic": 1.25, "Bader": 1.92}, "centre's_intrinsic_spin_population": 1.07, "dipole_moment_D": 0.03, "highest_filled_level_eV": -5.28, "orbital_gap_eV": 4.35, "zero_point_energy_kJ_per_mol": 325.9, "entropy_at_298_K_J_per_mol_K": 468, "strongest_harmonic_infrared_bands_[cm⁻¹,km/mol]": [[206, 29], [620, 308], [1226, 1595], [3004, 346], [3072, 224]], "atoms_Å": "Ti 0.000 0.000 0.000; C -2.949 -1.004 0.613; O -1.660 -0.564 0.366; H -2.949 -1.786 1.380; H -3.402 -1.415 -0.295; H -3.578 -0.181 0.968; C 1.342 -0.716 -2.787; O 0.753 -0.405 -1.573; H 0.824 -1.552 -3.268; H 2.392 -0.996 -2.649; H 1.306 0.144 -3.464; C 1.593 1.722 2.140; O 0.903 0.973 1.202; H 1.479 2.792 1.937; H 2.661 1.483 2.119; H 1.217 1.525 3.150"}}, {"species": "Ph", "name": "phenyl radical", "formula": "C6H5", "smiles": "[c]1ccccc1", "spin": "doublet", "⟨S²⟩_in_ωB97M-V": 0.759}], "run_times": ["search over shapes, conformers and spins, with the learned potential OrbMol-v2, 3 runs (11 to 27 atoms): 17 to 328 s each on 4 vCPUs (AMD EPYC).", "PBE0-D3(BJ) relaxations and vibrations, in the DFT code (27 atoms): 376 s on 16 vCPUs (AMD EPYC).", "single points in four functionals, with PBE0's charges and bond orders, in the DFT code (27 atoms): 178 s on 16 vCPUs (AMD EPYC).", "PBE0-D3(BJ) relaxations and vibrations, in the DFT code (16 atoms): 177 s on 8 vCPUs (AMD EPYC).", "single points in four functionals, with PBE0's charges and bond orders, in the DFT code (16 atoms): 165 s on 8 vCPUs (AMD EPYC).", "PBE0-D3(BJ) relaxations and vibrations, in the DFT code (11 atoms): 28 s on 4 vCPUs (AMD EPYC).", "single points in four functionals, with PBE0's charges and bond orders, in the DFT code (11 atoms): 41 s on 4 vCPUs (AMD EPYC).", "CCSD(T) in a triple-zeta basis, and MP2 in a quadruple-zeta one, in the DFT code (27 atoms): 60 s on one H200.", "CCSD(T) in a triple-zeta basis, and MP2 in a quadruple-zeta one, in the DFT code, in which at least one calculation stopped for want of memory (16 atoms): 215 s on 16 vCPUs (AMD EPYC).", "CCSD(T) in a triple-zeta basis, and MP2 in a quadruple-zeta one, in the DFT code (16 atoms): 926 s on 32 vCPUs (AMD EPYC).", "CCSD(T) in a triple-zeta basis, and MP2 in a quadruple-zeta one, in the DFT code (11 atoms): 76 s on 16 vCPUs (AMD EPYC).", "PBE0-D3(BJ) single points of the two unrelaxed fragments, in the DFT code (16 atoms): 15 s on 8 vCPUs (AMD EPYC)."]}